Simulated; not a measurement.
{"property": "capture of carriers at a defect's level", "host": "monoclinic HfO₂", "formula": "HfO2", "space_group": "P2_1/c", "defect": "Nb on a site of Hf next to Si on a site of Hf", "symbol": "Nb_Hf–Si_Hf", "level": "(0/-1)", "method": "Every value is calculated by DFT, and not measured, in our plane-wave PAW DFT code. Each is under its method's name: the screened hybrid HSE06; DD-r²SCAN, which is r²SCAN with a share of 1/ε∞ = 0.22 of unscreened exact exchange; the middle-range hybrid HISS; or plain r²SCAN, whose gap is too narrow. The cell has 144 sites, on r²SCAN's lattice, with one mean-value k-point and smooth cutoffs centred on 510 eV (HSE06 and HISS) and 540 eV (DD-r²SCAN and r²SCAN). Each charge's start came from a search of many sites, shapes and spins in r²SCAN and HSE06, on an earlier build. HSE06 relaxed those starts. To find two states that a downhill path joins, one charge's structure is then given the other charge and relaxed. Each method relaxed both states at those spins, and followed each along the line through the minima, with closed shells kept unpolarised. Lower electronic states were searched for at both minima's structures, and not at the other points. The points take a looser SCF tolerance than the default, which moved a test's energy by under 0.2 meV. Where the carrier leaves its orbital on the defect, the difference of the two curves is extended as a straight line. Levels have Kumagai and Oba's correction (Phys. Rev. B 89, 195205), and count from that method's own band edges. The ions beyond the cell are added, as a second vibration that a point charge displaces, to the relaxation energies, Huang–Rhys factors, light, barriers and cross-sections. Cross-sections follow Alkauskas, Yan and Van de Walle (Phys. Rev. B 90, 075202), on each method's anharmonic curves. All take HSE06's electron–phonon coupling with the bands within 26 meV of the edge, uncorrected for the cell's charge, and a point charge's Sommerfeld factor at HSE06's harmonic mean mass. That analysis is by our own code. There is no spin–orbit coupling, dispersion term, vibrational entropy or narrowing of the gap by vibrations.", "lab_check": {"result": "This kind missed most of the marks that were set before it was compared with measurements. Only its levels passed. The figures are HSE06's, mostly for Si, Ge and GaN, and no gate oxide or silicon nitride was checked.", "levels": "Passed in HSE06 and DD-r²SCAN, and missed in the other two. 55 of 57 were found, and missed by 0.13 eV on average (10% of the gap), and by up to 0.67. DD-r²SCAN's missed by 0.13, HISS's by 0.18 and r²SCAN's by 0.28. Differences within a host missed by 0.14 eV, which is 90% of their mean size, though those over 0.2 eV had the right sign in 93% of pairs. The only three in oxides (Ga₂O₃ and ZnO) were all about 0.4 eV too shallow (34 to 71% of their depth). HSE06's gaps of GaN and AlN are 8% too narrow, and the other hybrids' 5 to 16% too wide. Oxides' gaps may be further off.", "relaxation_energies": "Missed. 20 were too large by 0.17 eV on average (53% of the measured mean), as an offset and not a factor, and the other hybrids' were larger still. In GaN about 0.07 eV of that comes from how the measured ones are defined. Changes within a host were good to 28%, and those over 0.1 eV had the right sign in 96% of pairs. Ten phonon energies were 37% too low, largely as they leave out the ions beyond the cell.", "light": "Missed. All 16 energies were too low, by 0.45 eV on average (17%; DD-r²SCAN's missed by 12% and HISS's by 11%) and by up to 1.3 in ZnO, though changes over 0.2 eV within a host all had the right sign. Ten widths in GaN were within 11% on average, but their order was unreliable.", "cross_sections": "Missed badly. 30 of 44 got a value. The 16 that release under three times their relaxation energy were off by a median factor of 10, and by up to 10⁵. The other 14 were off by a median factor of about 6,000, and by up to 10¹⁰ or more, nearly all too low, as were all 7 at attractive centres.", "barriers": "Missed. The cross-sections' own had a value for only 11, which missed by 0.02 eV on average, or as much as their size. Of the 16 classical barriers on the curves, 8 were under 0.1 eV, and the rest were 0.12 to 2.3 eV. So a high barrier or a small cross-section here doesn't show that the real capture is slow."}, "known_error": "A random sample, of 69 levels of 25 defects, was repeated in HSE06 in a cell about twice as large, at one k-point. In gaps over 2 eV the levels moved by 0.3% of the gap on average, the relaxation energies by 1.5% of their mean and the barriers by 5% of theirs. In narrower gaps those were 1.3%, 7% and 27%, the last mostly in a few cases. Cross-sections typically moved under twofold, but at worst by over 10⁵ (in Ge). By the later, fuller set of those repeats, about one in nine distances between the minima, and one in seven Huang–Rhys factors, moved by 10% or more. Searching 26 crossings in all coordinates changed their barriers by about 20% of their mean, and lowered 5 by over 0.1 eV. In a small cell, VASP's HSE06 repeated 172 sums of the two relaxation energies to 0.3% of their mean in the wider gaps, and to 0.5% in the narrower. In one more it ended in another electronic state, and was 55% higher. A barrier that rests on an extended curve is rough. Searching 61 defects again, with three times the random moves, found a lower state at 7 of their 183 stable charges (4%).", "definitions": "Q is the mass-weighted distance along the straight line from the higher charge's minimum (x = 0) to the lower's (x = 1). A charge's relaxation energy is its energy at the other's structure above its own minimum. Its phonon energy is from the cell's curvature along Q about that minimum, and its Huang–Rhys factor counts the phonons in its relaxation. A barrier on the curves is the least classical energy at which the two states meet, with the carrier at its band's edge. Tunnelling or a crossing off the line can make a real activation energy far lower, and a repulsive centre's field adds to it. Marcus's is (released − λ)²/4λ, for the mean relaxation energy λ, where the two are within twofold. A capture is inverted if it releases more than the final charge's relaxation energy. Light's energies are vertical ones, between the level and that band's edge. They're given where they lie in the gap and both charges keep the carrier on the defect, and don't show that it glows. A width is at half height, for a Gaussian. It takes one vibration along the line for all those in the cell, and so is narrower than they would give wherever soft and stiff ones both take part. A cross-section is for direct capture by many phonons alone, into one final structure, and is the coefficient over √(3kT/m), with the density-of-states mass. It leaves out capture through excited or hydrogen-like states, other vibrations, Auger capture and light, so a real one can be far larger. The carrier is taken to be in its band, though many oxides trap holes by themselves. A host's atom between the sites, with an empty site beside it, has sometimes just swung aside by about 1 Å, with its bonds whole. A small v is a vacancy.", "notes_with_values_in_HSE06_unless_they_name_another_method": ["In this host HSE06 traps a hole with no defect, about 0.11 eV from its band's edge. So a defect binds one only by as much as its level is deeper than that.", "Some of these results are doubtful; see the notes after them."], "band_gap_eV": {"HSE06": 5.72, "DD-r²SCAN": 6.58, "HISS": 6.58, "r²SCAN": 4.59}, "level_above_valence_band_eV": {"HSE06": 5.01, "DD-r²SCAN": 5.37, "HISS": 5.55, "r²SCAN": 4.22}, "distance_between_the_minima_u½Å": {"HSE06": 1.51, "DD-r²SCAN": 1.51, "HISS": 1.46, "r²SCAN": 1.5}, "longest_move_of_an_atom_Å": {"HSE06": 0.14, "DD-r²SCAN": 0.14, "HISS": 0.14, "r²SCAN": 0.13}, "part_of_each_relaxation_energy_from_ions_beyond_the_cell_eV": 0.28, "states": [{"charge": 0, "net_spin_μB": 1, "structure_in_HSE06": "One Si lies 0.53 Å from a 7-fold site of Hf, with 4 O at 1.64 to 1.71 Å. One Nb lies on a 7-fold site of Hf, with 7 O at 2.00 to 2.27 Å. Those two atoms are 3.80 Å apart.", "relaxation_energy_eV": {"HSE06": 0.9, "DD-r²SCAN": 0.95, "HISS": 1.0, "r²SCAN": 0.8}, "phonon_energy_meV": {"HSE06": 49, "DD-r²SCAN": 51, "HISS": 54, "r²SCAN": 44}, "Huang_Rhys_factor": {"HSE06": 16.0, "DD-r²SCAN": 17.0, "HISS": 17.0, "r²SCAN": 15.0}}, {"charge": -1, "net_spin_μB": 2, "structure_in_HSE06": "One Si lies 0.53 Å from a 7-fold site of Hf, with 4 O at 1.65 to 1.72 Å. One Nb lies on a 7-fold site of Hf, with 7 O at 2.12 to 2.29 Å. Those two atoms are 3.82 Å apart.", "relaxation_is_a_rough_one_from_an_extended_curve_in": "r²SCAN", "relaxation_energy_eV": {"HSE06": 0.85, "DD-r²SCAN": 0.92, "HISS": 0.98, "r²SCAN": 0.7}, "phonon_energy_meV": {"HSE06": 46, "DD-r²SCAN": 48, "HISS": 52, "r²SCAN": 41}, "Huang_Rhys_factor": {"HSE06": 16.0, "DD-r²SCAN": 17.0, "HISS": 17.0, "r²SCAN": 14.0}}], "electron_capture": {"reaction": "Nb_Hf–Si_Hf(0) + e⁻ → Nb_Hf–Si_Hf(-1)", "centre": "neutral", "energy_released_eV": {"HSE06": 0.71, "DD-r²SCAN": 1.21, "HISS": 1.02, "r²SCAN": 0.36}, "barrier_rests_on_an_extended_curve_in": "DD-r²SCAN and r²SCAN", "barrier_on_the_curves_eV": {"HSE06": 0.01, "DD-r²SCAN": 0.02, "HISS": 0.0, "r²SCAN": 0.05}, "Marcus's_barrier_eV": {"HSE06": 0.01, "DD-r²SCAN": 0.02, "HISS": 0.0, "r²SCAN": 0.05}, "emitted_light_eV": {"DD-r²SCAN": 0.29}, "absorbed_light_that_frees_the_carrier_eV": {"HSE06": 1.61, "DD-r²SCAN": 2.17, "HISS": 2.02, "r²SCAN": 1.16}, "direct_multiphonon_cross_section_at_300_K_cm²": {"HSE06": 7e-15, "DD-r²SCAN": 5.2e-15, "HISS": 7.6e-15, "r²SCAN": 2e-15}, "its_range_among_the_hybrids_in_decades": 0.2, "in_HSE06": {"coupling_eV_per_u½Å": 0.037, "coupling_taken_at": "Nb_Hf–Si_Hf(-1)", "Sommerfeld_factor_at_300_K": 1.0, "coefficient_at_300_K_cm³_per_s": 6.6e-08, "cross_section_cm²": {"150 K": 1.1e-14, "450 K": 5.2e-15}, "its_activation_energy_near_300_K_eV": -0.02}}, "hole_capture": {"reaction": "Nb_Hf–Si_Hf(-1) + h⁺ → Nb_Hf–Si_Hf(0)", "centre": "attractive", "energy_released_eV": {"HSE06": 5.01, "DD-r²SCAN": 5.37, "HISS": 5.55, "r²SCAN": 4.22}, "barrier_on_the_curves_eV": {"HSE06": "over 2.5", "DD-r²SCAN": "over 2.5", "HISS": "over 2.5", "r²SCAN": "over 2.5"}, "Marcus's_barrier_eV": {"HSE06": "over 2.5", "DD-r²SCAN": "over 2.5", "HISS": "over 2.5", "r²SCAN": "over 2.5"}, "emitted_light_eV": {"HSE06": 4.11, "DD-r²SCAN": 4.41, "HISS": 4.55, "r²SCAN": 3.43}, "its_width_at_0_K_eV": {"HSE06": 0.54, "DD-r²SCAN": 0.56, "HISS": 0.58, "r²SCAN": 0.51}, "absorbed_light_that_frees_the_carrier_eV": {"DD-r²SCAN": 6.29, "HISS": 6.53}, "doubts_on_the_cross_section": "In HSE06 the capture releases over three times its relaxation energy, where one vibration gives far too little, and other routes usually take over. An attractive centre often captures much faster through its hydrogen-like states.", "direct_multiphonon_cross_section_at_300_K_cm²": {"HSE06": "under 1e-24", "DD-r²SCAN": "under 1e-24", "HISS": "under 1e-24", "r²SCAN": "under 1e-24"}, "in_HSE06": {"coupling_eV_per_u½Å": 0.0026, "coupling_taken_at": "Nb_Hf–Si_Hf(0)", "Sommerfeld_factor_at_300_K": 15.0}}, "agreement_between_methods": {"the_level_lies": {"in the gap's upper half": "HSE06, DD-r²SCAN, HISS and r²SCAN"}, "the_lower_barrier_on_the_curves_is": {"the electron's": "HSE06, DD-r²SCAN, HISS and r²SCAN"}, "the_electron's_capture_is": {"not inverted": "HSE06 and r²SCAN", "inverted": "DD-r²SCAN and HISS"}, "the_hole's_capture_is": {"inverted": "HSE06, DD-r²SCAN, HISS and r²SCAN"}, "range_of_λ_among_the_hybrids_as_percent_of_its_mean": 12}, "atoms_in_HSE06": {"orbital_that_takes_the_carrier": "By Löwdin's projections at x = 0.5 and one k-point, which can make like atoms differ, it has 72% on Nb1 (mostly d), and 2% on the half of the atoms that is furthest from the defect.", "bonds_and_near_distances_that_change_most_Å_from_0_to_-1": ["O5–Nb1 2.005 → 2.162", "Hf2–O5 2.184 → 2.081", "O8–Nb1 2.071 → 2.149", "Hf1–O5 2.150 → 2.081", "O7–Nb1 2.065 → 2.131", "Hf3–O7 2.043 → 1.986"], "columns": "atom | place at x = 0, in Å from the defect's middle | move to x = 1, in Å | moments at x = 0 and 1, in μB | Bader charges likewise", "nearest_atoms": ["Si1 | 1.36 -1.32 0.18 | 0.00 0.00 0.01 | 0.00 0.01 | 3.27 3.27", "Nb1 | -1.36 1.32 -0.18 | 0.02 0.04 -0.02 | 0.77 1.48 | 2.58 2.15", "O1 | 2.62 -2.32 0.48 | 0.01 0.00 0.00 | 0.00 0.00 | -1.53 -1.53", "O2 | 1.96 0.04 -0.55 | 0.01 -0.01 0.00 | 0.00 0.01 | -1.55 -1.55", "O3 | 0.34 -2.24 -0.80 | 0.01 -0.04 0.02 | 0.00 0.00 | -1.57 -1.56", "O4 | 1.42 -0.72 1.79 | 0.06 0.00 0.02 | 0.00 0.00 | -1.53 -1.52", "O5 | -0.99 0.04 1.31 | 0.08 -0.09 0.06 | 0.01 0.05 | -1.33 -1.36", "O6 | -3.11 0.26 -0.48 | -0.02 0.00 0.00 | 0.03 0.03 | -1.33 -1.34", "O7 | -2.55 2.83 0.57 | -0.05 0.06 0.03 | 0.03 0.05 | -1.33 -1.34", "O8 | -0.48 0.07 -1.58 | 0.05 -0.05 -0.03 | 0.02 0.04 | -1.33 -1.34", "O9 | -2.19 2.09 -2.02 | -0.01 0.02 -0.04 | 0.00 0.02 | -1.33 -1.34", "O10 | 0.21 2.50 -1.19 | 0.07 0.01 -0.05 | 0.02 0.04 | -1.39 -1.40", "O11 | -0.21 2.43 1.43 | 0.01 0.02 0.02 | 0.01 0.03 | -1.38 -1.40", "O12 | -0.38 -2.90 1.58 | 0.01 -0.01 0.01 | 0.00 0.00 | -1.36 -1.36", "Hf1 | 0.34 0.88 2.77 | -0.01 -0.01 -0.01 | 0.01 0.02 | 2.78 2.77", "Hf2 | -1.82 -1.66 2.42 | 0.03 0.03 -0.01 | 0.00 0.01 | 2.78 2.77", "Hf3 | -4.25 3.92 0.26 | -0.01 0.01 0.01 | 0.01 0.02 | 2.77 2.75"]}, "curves_in_HSE06": {"columns": "x | Q in u½Å | the cell's energy in eV above its own minimum, of Nb_Hf–Si_Hf(0) | of Nb_Hf–Si_Hf(-1). Brackets mark a point that the curve leaves out, as one charge's electrons are changing their state there or before it, and a dash one that wasn't obtained.", "points": ["-1.90 | -2.88 | 2.591 | –", "-1.42 | -2.14 | 1.410 | –", "-0.95 | -1.43 | 0.611 | –", "-0.47 | -0.71 | 0.147 | (1.014)", "0.00 | 0.00 | 0.000 | 0.564", "0.25 | 0.38 | 0.040 | 0.322", "0.50 | 0.76 | 0.158 | 0.144", "0.75 | 1.13 | 0.351 | 0.036", "1.00 | 1.51 | 0.616 | 0.000", "1.49 | 2.25 | 1.344 | 0.141", "2.02 | 3.04 | 2.405 | 0.599", "2.56 | 3.86 | 3.795 | 1.398", "3.12 | 4.72 | 5.580 | 2.598"]}, "host_crystal": {"primitive_cell_Å": ["5.1136 0.0000 -0.0068", "0.0000 5.1816 0.0000", "-0.8647 0.0000 5.2237"], "supercell_matrix": [[-1, 2, -1], [1, 2, 1], [2, -1, -1]], "nearest_image_Å": 12.4, "means_over_directions_in_r²SCAN": {"optical_permittivity": 4.55, "static_permittivity": 17.6, "mean_longitudinal_optical_phonon_meV": 83}, "masses_of_one_band_and_valley_in_HSE06": {"electron": {"density_of_states": 1.6, "harmonic_mean": 1.3}, "hole": {"density_of_states": 3.1, "harmonic_mean": 2.7}}}, "notes_on_the_results": {"notes_with_values_in_HSE06_unless_they_name_another_method": ["This Nb_Hf–Si_Hf(-1) lies 0.59 eV above the lowest that was found at that charge, and so is metastable. The level between the two charges' lowest states is at 4.42 eV from the valence band's edge."]}, "run_times": ["HSE06 relaxation and search for lower electronic states in our DFT code, 4 runs (144 atoms): 41 to 51 s each on one H100.", "HSE06 in our DFT code: both charges' relaxations, the points of both curves, and the searches for lower electronic states (144 atoms): 362 s on one H100.", "HSE06 relaxation of the perfect supercell, and band edges in the primitive cell, in our DFT code (144 atoms): 19 s on one H200.", "HSE06 electron–phonon couplings with the band edges in our DFT code (144 atoms): 246 s on one H100.", "DD-r²SCAN in our DFT code: both charges' relaxations, the points of both curves, and the searches for lower electronic states (144 atoms): 402 s on one H100.", "DD-r²SCAN relaxation of the perfect supercell, and band edges in the primitive cell, in our DFT code (144 atoms): 17 s on one H200.", "HISS in our DFT code: both charges' relaxations, the points of both curves, and the searches for lower electronic states (144 atoms): 490 s on one H100.", "HISS relaxation of the perfect supercell, and band edges in the primitive cell, in our DFT code (144 atoms): 49 s on one H200.", "r²SCAN in our DFT code: both charges' relaxations, the points of both curves, and the searches for lower electronic states (144 atoms): 1,736 s on 32 vCPUs (AMD EPYC 9755).", "r²SCAN relaxation of the perfect supercell, and band edges in the primitive cell, in our DFT code (144 atoms): 20 s on 32 vCPUs (AMD EPYC)."]}